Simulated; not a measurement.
{"formula": "Sr3RuN3", "space_group": "Cmcm", "property": "Mössbauer parameters", "of": {"nucleus": "99Ru"}, "method": {"name": "r²SCAN", "program": "dft", "known_error": "In our tests its isomer shifts missed 11 measured ones by 0.06 mm/s on average, of a range of 1.9."}, "notes": ["The parameters are for atoms at rest. Velocities are for the γ ray of 89.4 keV. The coupling is eQVzz, for the excited level's tabulated quadrupole moment Q of +231 mb (Stone, IAEA, INDC(NDS)-0833, 2021).", "The hyperfine field rests on the calculated magnetic order, leaves out its orbital and dipolar parts, which can be as large, and isn't given as a value. In our tests on two oxides, with parallel spins, it was 0.9 and 2.9 times the measured one.", "The isomer shift is against Ru metal, from the density at the nucleus by a straight line that is fitted to the measured shifts of 11 sites. Four of those are complex ions, which we calculated in salts of our own choice. We haven't compared this nucleus's calculated couplings with measured ones.", "The gradients are those of the magnetic state, whose order, uneven filling of the orbitals or slight distortion can give a site a gradient or an asymmetry that the structure's symmetry forbids.", "The gradient at Ru depends on how its open d shell is filled, which spin–orbit coupling, left out here, can change. In our tests on four salts of Fe with nearly degenerate d orbitals, the splittings were mostly 1.6 to 3 times too large.", "The remaining notes are on the crystal's structure and ground state.", "r²SCAN can choose the wrong magnetic order, or give one to a crystal that really has none."], "caution": "The crystal's structure or ground state is in some doubt; see the notes after the results.", "values": {"sites": {"Ru": {"isomer_shift_mm_per_s": 0.25, "quadrupole_coupling_mm_per_s": -0.49, "Vzz_1e21_V_per_m2": -6.3, "asymmetry": 0.14, "Vzz_axis": "along c", "contact_hyperfine_field_T": null}}}, "structure": {"cell": {"a": 8.849, "b": 10.809, "c": 5.374}, "sites": [["Sr", "4c", 0, 0.1075, 0.25], ["Sr", "8g", 0.2093, 0.382, 0.25], ["Ru", "4c", 0, 0.6953, 0.25], ["N", "4c", 0, 0.8755, 0.25], ["N", "8g", 0.1939, 0.628, 0.25]], "relaxed_in": "r²SCAN", "starting_structure": "a calculated one from the Alexandria database"}, "ground_state": {"method": "r²SCAN", "program": "dft", "energy_above_hull_meV_per_atom": 0, "magnetic_order": "antiferromagnetic"}, "notes_on_the_results": {"notes": ["At Ru the calculation gives a contact hyperfine field of size 12.0 T.", "By Löwdin's projections, Ru's d orbitals hold 6.80 electrons, and dxy + dx²−y² − (dxz + dyz)/2 − dz² is −1.03, with z along the axis of Vzz. These counts move charge from anions to cations, so they compare only between sites with like neighbours, and to about 0.03 electron. A positive imbalance makes Vzz more positive, but uneven p orbitals, which aren't counted, often outweigh it.", "The remaining notes are on the crystal's structure and ground state.", "Calculated moments can open a gap as narrow as this crystal's in one that is really a metal, as r²SCAN's do in TaSe₂, though a real gap may also be wider.", "The ground state leaves out spin–orbit coupling, which is strong on Ru, and can change or remove the moments, and with them the order and any gap."]}, "run_times": {"this_property": ["r²SCAN single point with electric field gradients (14 atoms, 180 k-points, spin-polarised): 28 s on 16 vCPUs (AMD EPYC).", "r²SCAN single point (14 atoms, 180 k-points, spin-polarised): 40 s on 16 vCPUs (AMD EPYC).", "Together these used 18 vCPU-minutes."]}}